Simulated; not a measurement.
{"formula": "EuAgP", "space_group": "P6_3/mmc", "property": "orbital make-up of the electronic states", "method": {"name": "r²SCAN, with Löwdin's projections of the states", "program": "our DFT code", "known_error": "In our tests on 61 crystals, our DFT code and VASP agreed within 0.05 eV on a centre and 1 point on a share nine times in ten, but another choice of orbitals often changes a share by 10 to 60% of itself, and typically moves a centre by 0.1 eV, or by 0.3 for an early metal's d and 0.7 for a metal's p."}, "notes": ["Our DFT code projects the states on free atoms' orbitals, made orthogonal by Löwdin's method, and our own script averages over energy, so counts and shares are approximate.", "A shell's centre is the mean energy of the middle 80% of its filled states, over all its element's atoms, and its marks are the means around their 10% and 90% points. Its count includes its share of the bonds, so a formally empty shell has one too.", "Energies are from the Fermi level, and states are counted down to −12 eV, or −17 for Eu 5d and P 3p. A shell may have gaps between its marks, so its centre is a mean and needn't be a level. Weight in a distant band can pull a mark far out, and the centre too.", "Densities of states are of both spins, and are converged to about 5%, except beside narrow peaks and in dips. Those at the Fermi level are averaged over about 0.1 eV, so beside a steep edge they take in its tail.", "The rest of the states lies in shells that aren't named, such as most elements' outer s, or in no orbital, as between the atoms. Most metals' empty p shells aren't projected on, so their neighbours' counts and shares take in part of that weight.", "The d shell of Eu is wide enough to take in part of the neighbours' states, so its weight in the filled states and at the Fermi level can be too high.", "These states are calculated without spin–orbit coupling, which would split Eu 4f.", "The remaining notes are on the crystal's structure and ground state.", "r²SCAN can make the volume of a compound of divalent Eu 5% too small.", "r²SCAN can choose the wrong magnetic order in a metal."], "caution": "The crystal's structure or ground state is in some doubt; see the notes after the results.", "structure": {"cell": {"a": 4.375, "c": 8.009}, "sites": [["Eu", "2a", 0, 0, 0], ["Ag", "2c", "1/3", "2/3", 0.25], ["P", "2d", "1/3", "2/3", 0.75]], "relaxed_in": "r²SCAN", "starting_structure": "a measured one from the Crystallography Open Database"}, "values": {"filled_shells": {"Eu 5d": {"electrons_per_atom": 1.6, "centre_eV": null, "lower_mark_eV": null, "upper_mark_eV": -1.3}, "Eu 4f": {"electrons_per_atom": 6.9, "centre_eV": -0.39, "lower_mark_eV": -0.5, "upper_mark_eV": -0.3}, "Ag 4d": {"electrons_per_atom": 9.7, "centre_eV": -5.92, "lower_mark_eV": -6.6, "upper_mark_eV": -4.5}, "P 3p": {"electrons_per_atom": 4.0, "centre_eV": -3.31, "lower_mark_eV": -6.4, "upper_mark_eV": -1.8}}, "states_at_the_fermi_level_per_eV_per_atom": 0.13, "mean_states_per_eV_per_atom_in_ranges_from_the_fermi_level": {"−1.5 to 0 eV": 1.61, "−0.3 to 0 eV": 0.76, "0 to 0.3 eV": 0.22, "0 to 1.5 eV": 0.42}, "shares_at_the_fermi_level_percent": {"Eu 5d": 43, "Eu 4f": 33, "P 3p": 11, "Ag 4d": 4, "the rest": 10}, "states_at_the_fermi_level_per_eV_per_atom_of_its_element": {"Eu 5d": 0.17, "Eu 4f": 0.13, "Ag 4d": 0.015, "P 3p": 0.041}}, "ground_state": {"method": "r²SCAN", "program": "our DFT code", "energy_above_hull_meV_per_atom": 0, "magnetic_order": "ferromagnetic"}, "notes_on_the_results": {"notes": ["Part of Eu 5d lies far down, among the s bands, which pull its lower mark down to −10.4 eV, and can pull its centre too, which comes out at −4.10 eV, so neither is given as a value.", "Within 1.5 eV of the Fermi level the density of states, per eV and atom and averaged over about 0.1 eV, is highest (9.89) at −0.40 eV. It stays above half of that from −0.53 to −0.28 eV. Within 1.5 eV of the Fermi level it is lowest (0.024) at −0.75 eV.", "The remaining notes are on the crystal's structure and ground state.", "r²SCAN puts europium's filled 4f states too high, which often closes a gap, and then makes its magnetic order unreliable. In that functional the crystal's electrons nearly fill whole bands, so the real one may well be a semiconductor."]}, "run_times": {"this_property": ["Our DFT code, r²SCAN single point with density of states (6 atoms, 405 k-points, 2,312-point k-mesh for the density of states, spin-polarised): 17 s on 16 vCPUs (AMD EPYC)."]}}